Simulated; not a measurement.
{"formula": "CaAg10In2", "space_group": "Fmmm", "property": "relaxed structure and formation energy", "method": {"name": "r²SCAN", "program": "dft", "known_error": "On alloys and other crystals with few anions or none in our tests, it missed measured formation enthalpies by 0.05 eV per atom and volumes by 1.5% on average. Its competing phases and elements may have used any of our builds. Put on one zero, their energies agreed within 0.13 meV per atom in nine of ten, but about one magnetic run in fifty ended in another state."}, "notes": ["A learned potential took the relaxation's first steps, and DFT finished it. No distortion of lower symmetry was looked for, except any that an order of spins or orbitals brings, so the crystal may be unstable against one.", "The hull is built from a list of measured and predicted phases of these elements, in the same method. Most of those were relaxed by a learned potential and then loosely by DFT, which in a few left the potential's cell as it was.", "In our tests the cohesive energies of 22 transition metals missed by 0.4 eV per atom on average, and a compound carries its elements' errors in proportion.", "The states at the Fermi level are averaged over about 0.1 eV.", "A label such as Ag1 counts that element's sites, in the structure's order.", "The formation energy is relative to fcc Ca, fcc Ag and tetragonal In.", "Our list of phases has no other structure of this formula, so none was compared."], "values": {"formation_energy_eV_per_atom": -0.064, "energy_above_hull_meV_per_atom": 73, "cohesive_energy_eV_per_atom": 2.8, "band_gap_eV": 0.0, "states_at_fermi_level_per_eV_per_atom": 0.29, "unenhanced_sommerfeld_coefficient_mJ_per_K2_per_mol_of_atoms": 0.69, "density_g_per_cm3": 8.7, "volume_Å3_per_atom": 19.79, "magnetic_order": "none", "dimensions_of_bonding": 3, "is_polar": false, "nearest_neighbours_Å": {"Ag–Ag": 2.76, "In–In": 2.8, "Ca–Ag": 3.38}, "neighbours": {"Ca": "16 Ag (4 at 3.38, 8 at 3.47 and 4 at 3.61 Å) and 4 In at 3.72 Å", "Ag1": "10 Ag (4 at 2.76, 2 at 2.80 and 4 at 2.91 Å) and 2 Ca at 3.61 Å [icosahedron]", "Ag2": "8 Ag at 2.76 to 3.22 Å, 2 In at 2.83 Å and 2 Ca at 3.47 Å [distorted icosahedron]", "Ag3": "11 Ag at 2.84 to 3.53 Å, 2 In at 2.98 Å and 1 Ca at 3.38 Å", "In": "2 In at 2.80 Å, 8 Ag (4 at 2.83 and 4 at 2.98 Å) and 2 Ca at 3.72 Å [icosahedron]"}, "lowest_mixture_of_other_formulas": [{"formula": "Ag", "share_of_atoms": 0.769}, {"formula": "CaIn2", "space_group": "P6_3/mmc", "share_of_atoms": 0.231, "formation_energy_eV_per_atom": -0.594, "structure_is_from": "the Materials Project"}], "energy_above_that_mixture_meV_per_atom": 73}, "structure": {"cell": {"a": 5.602, "b": 13.312, "c": 13.798}, "sites": [["Ca", "4a", 0, 0, 0], ["Ag", "8e", 0.25, 0.25, 0], ["Ag", "16m", 0, 0.1085, 0.3944], ["Ag", "16m", 0, 0.1804, 0.1719], ["In", "8d", 0.25, 0, 0.25]], "relaxed_in": "r²SCAN", "before_relaxation": {"source": "a calculated one from the Alexandria database", "space_group": "Fmmm", "cell": {"a": 5.591, "b": 13.442, "c": 14.09}, "sites": [["Ca", "4a", 0, 0, 0], ["Ag", "8e", 0.25, 0.25, 0], ["Ag", "16m", 0, 0.1076, 0.3948], ["Ag", "16m", 0, 0.1806, 0.172], ["In", "8d", 0.25, 0, 0.25]]}}, "notes_on_the_results": {"notes": ["No lower state came from starting with parallel spins."]}, "run_times": {"relaxation_and_ground_state": ["The learned potential PET-MAD, first guess at the structure, which DFT may not use (13 atoms): 12 s on 4 vCPUs (AMD EPYC).", "r²SCAN single point, 2 runs (13 atoms): 19 s (32 k-points, spin-polarised) and 21 s (160 k-points, light settings) on 4 vCPUs (Intel Xeon).", "r²SCAN single point, 3 runs (13 atoms): from 10 s (160 k-points, spin-polarised, light settings) to 16 s (375 k-points) on 16 vCPUs (Intel Xeon), summing to 41 s.", "r²SCAN relaxation, 2 runs (13 atoms, 4 steps): 10 s (160 k-points) and 21 s (375 k-points) on 16 vCPUs (Intel Xeon).", "r²SCAN single point with band energies (13 atoms, 160 k-points, bands at 160 k-points): 17 s on 16 vCPUs (Intel Xeon).", "Together these used 27 vCPU-minutes."]}}